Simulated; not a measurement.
{"series": "Guests making the same hops into vacancies of amorphous Ta₄₀W₃₅Si₂₅, in which only the guest changes", "guest": "Ga", "host": "amorphous Ta₄₀W₃₅Si₂₅", "what": "One Ga atom on a site of Ta or W, hopping into a vacancy of that site's element beside it. A real glass needn't diffuse by vacancies, which can close up, above all when it's warm.", "method": "Plane-wave PAW DFT in our DFT code, in neutral cells at the host's own lattice, with a Gaussian smearing of 0.1 eV and no vibrational terms. r²SCAN relaxed the atoms to about 0.025 eV/Å, and ran climbing-image elastic bands to 0.06, at the one k-point (¼, ¼, ¼) and without the program's default test that a top has only one unstable direction. Its energies are single points with a search for lower electronic states, on a shifted 2×2×2 mesh, with a smooth cutoff centred on 510 eV, and are extrapolated to no smearing. PBEsol and RPBE have the same structures, scaled to the host's volume in that functional, with no relaxation or search of their own, so a very low barrier can come out negative. They start from r²SCAN's state, or for a foreign guest from V to Ni afresh, with a moment on it.", "search": "The learned potential PET-MAD-S 1.6 tried 24 random vacancies, each with up to three of its nearest like atoms. 22 stayed open at both ends of a hop with a barrier, and each took its easiest such hop. r²SCAN ran 12 of them for the host's own atom, and these are among those that it confirmed. So they aren't a fair sample of all its sites, and probably favour that atom over a guest. A guest starts from that atom's band. The potential also relaxed three bowed paths for it, and r²SCAN ran the lowest that went another way, if that was about as low. Other neighbours' hops, and the vacancy's way back round the guest, weren't tried.", "definitions": "The substitution energy is that of exchanging a host atom for the guest, with both elements as reservoirs. It and the binding count from any lower state to which the host relaxed once its atom was put back (host_settled_by_eV). A vacancy's formation energy is against its own element too. The binding is positive where the guest makes the vacancy cheaper to form. The barrier is the path's top over its start. The activation over the host's own atom is the guest's barrier, less that atom's on the same hop and less the binding. An element's reference is its crystal, relaxed in each functional: orthorhombic (α) Ga; body-centred cubic Ta; body-centred cubic W. A rate is (kT/h) exp(−barrier/kT), with that prefactor assumed, for a guest that is already at the start. It ignores the hop back, and so is no rate of diffusion. Neighbours lie within 0.45 Å of the sum of the two covalent radii. Charges and volumes are Bader's, and are null where the program warned of unstable basins at or beside the guest, and for Be, whose charges proved erratic. Moments are Hirshfeld's, and in a host that is otherwise no magnet a small one on the cell alone may be an artefact. atoms_near lists those within 3.6 Å of the guest, by their x, y and z from it in Å. band is at the one k-point, and gives each image's distance of the guest from its start in Å, and its energy in eV. Of the other bands, an unfinished one was usually stopped as too high, so its top is no saddle, and one to no well ends under 0.05 eV below its top. band's_warnings are the program's own codes. estimated_change_at_a_relaxed_volume_eV comes from the pressures and the bulk modulus, and isn't included in any value.", "lab_check": "This sort of host hasn't been checked. In metallic glasses, changes between guests in the main method's mean activation over the host's own atom missed those in measured activation energies of diffusion by 105% of their size.", "known_errors": "Sites differ, and one guest's barriers in one host scatter by a median 60% of their mean. A missed path leaves a barrier too high. Twice as many bowed paths from another seed moved 48 barriers by a mean of 0.000 eV (0.0% of their mean size). Going from the one k-point to the mesh moved 1309 barriers of voids and vacancies by a mean of 0.05 eV (5% of their mean size), and a 3×3×3 mesh then moved 16 voids' barriers by a mean of 0.02 eV (1% of their mean size). VASP's r²SCAN, on the same structures, differed from 23 barriers by a mean of 0.005 eV (0.5% of their mean size). The test of a top's order left 13 voids' barriers unchanged, 12 of them in metallic glasses. Three more, in trial cells of nitrides, gave no comparison, as the repeat found a lower start. No larger cell was tried.", "the_host": {"cells": "3 periodic cells with no surface, chosen from four or five for a low energy and no strong Bragg peak, though so small a cell can be partly ordered or demixed. Learned potentials quenched them from the melt (NEP89, under 1 GPa, at about 4 and 60 K/ps). The learned PET-MAD-S 1.6 annealed each briefly and kept whichever of 570 or more local disturbances, swaps of unlike atoms among them, lowered it, and r²SCAN relaxed it to about zero stress. Such a glass can still settle further, and a deposited film can be more porous, less pure or crystalline.", "atoms_in_a_cell": {"Si": 25, "Ta": 40, "W": 35}, "in_r²SCAN_without_spin": {"density_g_cm3": 14.7, "one_cell's_rough_bulk_modulus_GPa": 240, "states_at_the_Fermi_level_per_eV_and_atom": 0.52, "mean_Bader_charges_e": {"Si": -0.92, "Ta": 0.78, "W": -0.23}}}, "over_the_hops": {"on_Ta_sites": {"substitution_energy_eV": {"count": 2, "mean": {"r²SCAN": 0.99, "PBEsol": 0.85, "RPBE": 0.93}, "r²SCAN's_range": [0.56, 1.42], "r²SCAN's_standard_error": 0.43, "methods'_agreement_beyond_0.05_eV": {"on_each_member's_sign": {"agree": 2, "disagree": 0}, "on_each_pair's_order": {"agree": 1, "disagree": 0}}}, "binding_to_the_vacancy_eV": null, "barrier_eV": null, "activation_over_the_host's_own_atom_eV": null}, "on_W_sites": {"substitution_energy_eV": {"count": 2, "mean": {"r²SCAN": 0.09, "PBEsol": 0.05, "RPBE": 0.17}, "r²SCAN's_range": [-0.25, 0.43], "r²SCAN's_standard_error": 0.34, "methods'_agreement_beyond_0.05_eV": {"on_each_member's_sign": {"agree": 2, "disagree": 0}, "on_each_pair's_order": {"agree": 1, "disagree": 0}}}, "binding_to_the_vacancy_eV": {"count": 1, "mean": {"r²SCAN": 0.18, "PBEsol": 0.21, "RPBE": 0.14}, "methods'_agreement_beyond_0.05_eV": {"on_each_member's_sign": {"agree": 1, "disagree": 0}}}, "barrier_eV": {"count": 1, "mean": {"PBEsol": 1.84, "RPBE": 1.59}, "methods'_agreement_beyond_0.05_eV": {"on_each_member's_sign": {"agree": 1, "disagree": 0}}}, "activation_over_the_host's_own_atom_eV": {"count": 1, "mean": {"PBEsol": -1.11, "RPBE": -1.14}, "methods'_agreement_beyond_0.05_eV": {"on_each_member's_sign": {"agree": 1, "disagree": 0}}}}}, "hops": [{"hop": 1, "cell": 1, "between_sites_of": "Ta", "no_barrier": "The guest hardly rests at its start, as its path rises by under 0.05 eV, on the band or in the single points.", "no_binding": "The pair falls from its start with hardly any barrier, so that is no resting place.", "substitution_energy_eV": {"r²SCAN": 0.56, "PBEsol": 0.46, "RPBE": 0.57}, "barrier_of_the_host's_own_atom_eV": {"r²SCAN": 0.47, "PBEsol": 0.41, "RPBE": 0.42}, "vacancy's_formation_energy_with_no_guest_eV": {"r²SCAN": 3.08, "PBEsol": 3.1, "RPBE": 2.87}, "in_r²SCAN": {"with_no_vacancy": {"distance_from_the_site_Å": 0.4, "neighbours": {"Si": {"count": 2, "shortest_Å": 2.52, "mean_Å": 2.56}, "Ta": {"count": 5, "shortest_Å": 2.69, "mean_Å": 2.91}, "W": {"count": 3, "shortest_Å": 2.73, "mean_Å": 2.79}}, "charge_e": -0.2, "volume_Å³": 14.8, "moment_μB": 0.0}, "at_the_start": {"neighbours": {"Si": {"count": 3, "shortest_Å": 2.63, "mean_Å": 2.69}, "Ta": {"count": 3, "shortest_Å": 2.78, "mean_Å": 2.91}, "W": {"count": 3, "shortest_Å": 2.66, "mean_Å": 2.85}}, "charge_e": 0.0, "volume_Å³": 16.2, "moment_μB": 0.0, "atoms_near": "Si -1.21 0.92 -2.14; W 1.19 1.58 -1.77; Si 2.64 0.44 0.04; W -2.68 0.19 -0.25; Si -1.64 1.03 1.96; Ta 1.71 -2.11 0.61; Ta -1.71 -1.90 1.17; Ta -1.07 2.94 -0.22; W 1.70 2.62 0.66; Si 0.37 -1.50 2.87; Si -0.28 -3.27 -0.63; Ta 2.37 0.28 2.61"}}}, {"hop": 2, "cell": 1, "between_sites_of": "W", "no_barrier": "From both sites the guest relaxed to within 1 Å of one place, so it makes no hop between them.", "no_binding": "The guest's places with and without the vacancy are 2.4 Å apart, so the difference between two sites would count as binding.", "doubts": ["At the start, the guest lies over 1 Å from its place in the hop of the host's own atom."], "substitution_energy_eV": {"r²SCAN": 0.43, "PBEsol": 0.33, "RPBE": 0.45}, "barrier_of_the_host's_own_atom_eV": {"r²SCAN": 0.33, "PBEsol": 0.24, "RPBE": 0.26}, "vacancy's_formation_energy_with_no_guest_eV": {"r²SCAN": 2.27, "PBEsol": 2.39, "RPBE": 2.11}, "in_r²SCAN": {"with_no_vacancy": {"distance_from_the_site_Å": 0.2, "neighbours": {"Si": {"count": 3, "shortest_Å": 2.35, "mean_Å": 2.59}, "Ta": {"count": 4, "shortest_Å": 2.59, "mean_Å": 2.77}, "W": {"count": 3, "shortest_Å": 2.75, "mean_Å": 2.93}}, "charge_e": -0.22, "volume_Å³": 14.4, "moment_μB": 0.0}, "at_the_start": {"neighbours": {"Ta": {"count": 5, "shortest_Å": 2.79, "mean_Å": 2.92}, "W": {"count": 3, "shortest_Å": 2.76, "mean_Å": 2.78}}, "charge_e": -0.3, "volume_Å³": 16.8, "moment_μB": 0.0, "atoms_near": "W 1.90 1.92 0.57; W 1.75 -0.01 -2.15; Ta -0.41 1.70 2.17; W -1.35 -0.85 2.33; Ta -1.05 -0.66 -2.55; Si -0.98 -2.68 0.30; Ta 1.63 -2.46 -0.38; Ta -2.81 -1.01 -0.24; Ta 1.87 -0.29 2.35; Si -2.34 1.62 -1.47; Ta 0.15 2.48 -2.35; Si -0.14 3.57 0.11"}}}, {"hop": 3, "cell": 2, "between_sites_of": "W", "end_over_start_eV": {"r²SCAN": 0.71, "PBEsol": 0.78, "RPBE": 0.68}, "substitution_energy_eV": {"r²SCAN": -0.25, "PBEsol": -0.23, "RPBE": -0.11}, "binding_to_the_vacancy_eV": {"r²SCAN": 0.18, "PBEsol": 0.21, "RPBE": 0.14}, "activation_over_the_host's_own_atom_eV": {"PBEsol": -1.11, "RPBE": -1.14}, "barrier_of_the_host's_own_atom_eV": {"r²SCAN": 2.77, "PBEsol": 2.74, "RPBE": 2.59}, "vacancy's_formation_energy_with_no_guest_eV": {"r²SCAN": 1.08, "PBEsol": 1.14, "RPBE": 1.03}, "log10_of_the_hop's_rate_per_s": {"100 °C": {"r²SCAN": -11.6, "PBEsol": -11.9, "RPBE": -8.6, "spread": 3.3}, "400 °C": {"r²SCAN": -0.5, "PBEsol": -0.6, "RPBE": 1.2, "spread": 1.8}}, "in_r²SCAN": {"with_no_vacancy": {"distance_from_the_site_Å": 0.1, "neighbours": {"Si": {"count": 1, "shortest_Å": 2.63, "mean_Å": 2.63}, "Ta": {"count": 6, "shortest_Å": 2.66, "mean_Å": 2.9}, "W": {"count": 4, "shortest_Å": 2.66, "mean_Å": 2.81}}, "charge_e": -0.33, "volume_Å³": 14.8, "moment_μB": 0.0}, "at_the_start": {"neighbours": {"Si": {"count": 1, "shortest_Å": 2.49, "mean_Å": 2.49}, "Ta": {"count": 6, "shortest_Å": 2.69, "mean_Å": 2.87}, "W": {"count": 3, "shortest_Å": 2.62, "mean_Å": 2.73}}, "charge_e": -0.49, "volume_Å³": 15.3, "moment_μB": 0.0}, "at_the_top": {"neighbours": {"Si": {"count": 1, "shortest_Å": 2.32, "mean_Å": 2.32}, "Ta": {"count": 6, "shortest_Å": 2.53, "mean_Å": 2.91}}, "charge_e": -0.39, "volume_Å³": 17.5, "moment_μB": 0.0, "atoms_near": "Si -0.90 -1.63 1.38; Ta -1.58 1.51 -1.27; Ta 1.39 1.18 -1.86; Ta 2.09 -0.94 1.36; Ta -2.41 0.33 2.02; Si 2.76 1.55 0.24; Ta -2.85 -1.49 -0.40; Ta 0.34 -3.15 -0.71; W 2.21 -1.55 -2.14; Ta 0.14 -0.68 3.46; W 1.76 1.74 2.59"}, "moving_most_across_the_top": "the guest", "at_the_end": {"neighbours": {"Si": {"count": 2, "shortest_Å": 2.47, "mean_Å": 2.51}, "Ta": {"count": 6, "shortest_Å": 2.64, "mean_Å": 2.85}, "W": {"count": 2, "shortest_Å": 2.64, "mean_Å": 2.94}}, "charge_e": -0.51, "volume_Å³": 16.0, "moment_μB": 0.0}, "jump_Å": 3.0, "neighbours_left_behind": 6, "other_atoms_that_moved_over_1_Å": [], "band": [[0.0, 0.0], [0.2, 0.2], [0.5, 0.67], [1.0, 1.5], [1.5, 1.91], [2.0, 1.48], [2.4, 1.01], [2.8, 0.8], [2.9, 0.76], [3.0, 0.69]], "moved_with_spin": false, "rise_in_the_cell's_pressure_from_start_to_top_GPa": 0.98, "estimated_change_at_a_relaxed_volume_eV": {"barrier": 0.06}}}, {"hop": 4, "cell": 3, "between_sites_of": "Ta", "no_barrier": "From both sites the guest relaxed to within 1 Å of one place, so it makes no hop between them.", "no_binding": "The guest's places with and without the vacancy are 1.9 Å apart, so the difference between two sites would count as binding.", "doubts": ["At the start, the guest lies over 1 Å from its place in the hop of the host's own atom."], "substitution_energy_eV": {"r²SCAN": 1.42, "PBEsol": 1.23, "RPBE": 1.28}, "barrier_of_the_host's_own_atom_eV": {"r²SCAN": 1.41, "PBEsol": 1.34, "RPBE": 1.25}, "vacancy's_formation_energy_with_no_guest_eV": {"r²SCAN": 2.66, "PBEsol": 2.61, "RPBE": 2.42}, "in_r²SCAN": {"with_no_vacancy": {"distance_from_the_site_Å": 0.3, "neighbours": {"Si": {"count": 2, "shortest_Å": 2.55, "mean_Å": 2.56}, "Ta": {"count": 4, "shortest_Å": 2.71, "mean_Å": 2.92}, "W": {"count": 4, "shortest_Å": 2.73, "mean_Å": 2.86}}, "charge_e": 0.04, "volume_Å³": 13.5, "moment_μB": 0.0}, "at_the_start": {"neighbours": {"Si": {"count": 2, "shortest_Å": 2.52, "mean_Å": 2.56}, "Ta": {"count": 1, "shortest_Å": 2.73, "mean_Å": 2.73}, "W": {"count": 5, "shortest_Å": 2.58, "mean_Å": 2.84}}, "charge_e": 0.04, "volume_Å³": 15.4, "moment_μB": 0.0, "atoms_near": "Si 0.10 0.51 2.46; W -0.86 -1.15 -2.14; Si -0.83 -2.46 0.17; Ta -0.45 1.93 -1.88; W 2.28 1.51 -0.28; W -0.03 2.60 0.94; W 1.66 -0.13 -2.31; W 1.55 -2.61 -1.25; Si -2.02 1.67 2.15; Ta -3.03 0.54 -1.54; W -0.79 -2.00 2.74; Si 3.12 -0.13 1.69"}}}], "run_times": ["r²SCAN relaxations and elastic bands in our DFT code, for a hop into a vacancy, 6 runs (99 atoms): 21 to 38 s each on one H100.", "searches for lower electronic states, and single points in r²SCAN, PBEsol and RPBE, in our DFT code, 6 runs (99 to 100 atoms): 38 to 137 s each on one H200.", "a search for paths on the learned potential PET-MAD-S 1.6, 4 runs (99 atoms): 64 to 812 s each on 4 vCPUs (AMD EPYC, Intel Xeon).", "searches for lower electronic states, and single points in r²SCAN, PBEsol and RPBE, in our DFT code, 9 runs (99 to 100 atoms): 43 to 130 s each on one H100.", "r²SCAN relaxations in our DFT code, of a guest on the host's site, 4 runs (100 atoms): 229 to 261 s each on 8 vCPUs (AMD EPYC 9755).", "r²SCAN relaxations and elastic bands in our DFT code, for a hop into a vacancy, 2 runs (99 atoms): 36 to 38 s each on one H200.", "r²SCAN relaxation of an element's crystal in our DFT code, 3 runs (1 to 4 atoms): 9 to 23 s each on 8 vCPUs (AMD EPYC).", "PBEsol relaxation of an element's crystal in our DFT code, 3 runs (1 to 4 atoms): 7 to 18 s each on 8 vCPUs (AMD EPYC).", "RPBE relaxation of an element's crystal in our DFT code, 3 runs (1 to 4 atoms): 8 to 18 s each on 8 vCPUs (AMD EPYC)."]}